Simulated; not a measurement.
{"step": "NiCp(NO)* → Ni(Cp)* + NO*", "abbreviations": {"Cp": "cyclopentadienyl, C5H5"}, "face": "δ-Ni₂Si(100)", "about": "Part of a network of reactions for the thermal atomic layer deposition of Ni2Si on itself. The slab was cut from the crystal at rev-vdW-DF2's lattice (a = 5.016, b = 3.715, c = 7.040 Å), and is 6.9 Å thick, with its lowest 44% of atoms held and Ni outermost. In rev-vdW-DF2 it had the lowest surface energy, by only 1 to 3%, of 57 endings of 9 low-index faces that aren't polar, each in its smallest cell, at chemical potentials midway between those of the film's equilibria with its two neighbouring solids. In rev-vdW-DF2's tests of this slab with Cl, CO and an adatom, a finer k-mesh than the energies' moved an energy of adsorption by up to 0.007 eV (0.5%), a wider cell (where the site was the same) by 0.009 eV (0.7%), and more held layers by 0.07 eV (5.0%), where the percentages are of those energies' mean size. The film is taken to be this form of the crystal, though it may grow in another, or be amorphous.", "method": "Plane-wave PAW DFT in our DFT code. rev-vdW-DF2 made the structures and vibrations, from starts that learned potentials proposed, and r²SCAN+rVV10, optB88-vdW and RPBE are single points on those structures. optB88-vdW is close kin to rev-vdW-DF2, so their agreement shows little, and RPBE has no dispersion, so it binds large fragments too weakly. A star marks what is adsorbed. Each fragment is alone in its cell on a clean face, where a film that grows is crowded and rough. Energies are electronic, with no zero-point energy unless they say so. The slab is Ni48Si24, with its lowest 32 atoms held, in a cell of 1.05 nm² by 22.5 Å, with a dipole correction. Its k-mesh is 2×2 shifted for structures and 3×3 for energies, which are extrapolated from a Gaussian smearing of 0.2 eV. Each energy had a search for lower electronic states. rev-vdW-DF2's also tested for a magnet, and the other methods have spin only where it found one. Wavenumbers are with the slab held still, so by the reduced mass the stretch of a bond to one of its atoms is too low, by up to about half where that atom is much the lighter. Reactants and products are each at their lowest found, and apart, from runs that aren't among those timed here. For a metal complex that any cycle doses, a whole silane, H2, O2, O3 and N2O, that is only among the forms in which it lands from the gas. Free molecules and solids were relaxed in rev-vdW-DF2 too, in cells and meshes of their own, and each method has one cutoff for them and the slab. Atoms count as bonded within 1.22 times the sum of their covalent radii plus 0.1 Å, and hollows of different stacking aren't told apart.", "search": "The learned potential PET-MAD began 18 scans and 40 guesses with the bonds half made, and refined the lowest, which it also tried at 24 other places. Another learned potential climbed from 32 copies of the lowest tops. DFT tried 3 of the lowest paths, and a lower one may exist. Moves between sites and conformers are taken to be faster than the step. One calculator jumped between all these structures, which is the likely cause of any warning on its trajectory's energy.", "known_errors": ["Against 15 barriers of small molecules on Ru, Rh, Ir and NiAl, derived from measurements (three are those of functionals that match molecular beams, one of them RPBE), the mean absolute error was 0.41 eV (46% of the mean size) in rev-vdW-DF2, 0.50 (55%) in r²SCAN+rVV10, 0.35 (39%) in optB88-vdW and 0.16 (18%) in RPBE. On average rev-vdW-DF2 put the 7 from the gas 0.56 eV (77%) too low, the 5 splittings on the surface 0.29 eV (31%) too low and the 3 recombinations 0.28 eV (22%) too high. In rev-vdW-DF2, 29 differences between them of over 0.2 eV (0.87 on average) were 58% off, and 86% had the right sign. So rev-vdW-DF2 missed our pass mark (0.2 eV and 25%, with differences under 50% off and 85% right in sign). RPBE met it. Trends between faces are barely tested. No measured case had a halogen, a precursor or a large ligand, or was on Mo or a silicide.", "In all 26 whole reactions that were checked against tabulated enthalpies (of metal halides, carbonyls and RuO₄), all four methods put the way from the gaseous precursor to the film too far uphill, by a mean 1.6 to 1.9 eV a molecule (47% to 57% of the mean size). Their spread doesn't show this error, and how it's shared among the steps is unknown.", "A random 162 steps were searched again on PET-MAD alone, about three times as hard and from another seed. In rev-vdW-DF2 its top was over 0.1 eV lower (about 14% of a typical barrier) in 24, and that much higher in 11. Only 10 of the lower ones were converged saddles that lead to the products, and those were at most 0.5 eV lower.", "As a test of the program alone, VASP made r²SCAN+rVV10 single points on the same structures for 1099 steps of smaller fragments without spin. Its barriers differed from our DFT code's by a mean 0.004 eV (0.6% of their mean size), and by at most 0.03."], "outcome": "The top is a saddle that was converged on DFT's forces, with a negative curvature along its mode. DFT relaxations from its two sides gave the structures before and after it. Those could stop at 0.05 eV/Å, so either may be a shelf and no true minimum.", "top_above_the_reactants_eV": {"rev-vdW-DF2": 0.61, "r²SCAN+rVV10": 0.67, "optB88-vdW": 0.6, "RPBE": 0.44, "range": "0.23 eV, 40% of their mean size (0.07 eV without RPBE)"}, "top_above_the_free_molecule_eV": {"rev-vdW-DF2": -2.33, "r²SCAN+rVV10": -2.6, "optB88-vdW": -2.27, "RPBE": -0.9, "range": "1.70 eV, 84% of their mean size (0.33 eV without RPBE)", "signs": "agree"}, "reaction_energy_eV": {"rev-vdW-DF2": 0.0, "r²SCAN+rVV10": -0.01, "optB88-vdW": 0.02, "RPBE": -0.16, "range": "0.18 eV, of values near zero (0.03 eV without RPBE)", "signs": "too near zero to tell"}, "rates": {"about": "By transition-state theory, at kT/h over the highest in free energy of the top and the two sides, with no tunnelling, diffusion or count of equivalent paths. Where two fragments meet, a constant is per site, and is to be multiplied by both coverages. The adsorbate's atoms vibrate harmonically on a rigid slab, with imaginary modes and those under 50 cm⁻¹ raised to that, which understates the entropy of what is loosely bound.", "°C": [200, 300, 400], "forward": {"rev-vdW-DF2_zero_point_change_to_the_top_eV": -0.05, "rev-vdW-DF2_prefactor_over_the_top_at_300_°C_per_s": "4.4e+13", "log10_rate_constant_per_s": {"rev-vdW-DF2": [7.7, 8.8, 9.5], "r²SCAN+rVV10": [7.0, 8.2, 9.1], "optB88-vdW": [7.7, 8.8, 9.6], "RPBE": [9.4, 10.2, 10.8], "range": [2.4, 2.0, 1.7], "range_without_RPBE": [0.7, 0.6, 0.5]}}, "backward": {"rev-vdW-DF2_zero_point_change_to_the_top_eV": -0.03, "rev-vdW-DF2_prefactor_over_the_top_at_300_°C_per_s": "6.1e+12", "log10_rate_constant_per_s": {"rev-vdW-DF2": [6.6, 7.7, 8.5], "r²SCAN+rVV10": [5.8, 7.1, 7.9], "optB88-vdW": [6.9, 7.9, 8.7], "RPBE": [6.6, 7.7, 8.5], "range": [1.1, 0.8, 0.8], "range_without_RPBE": [1.1, 0.8, 0.8]}}, "from_the_gas": {"about": "Of an ideal gas that is trapped at every collision, and then either leaves or takes this step, on 15 sites a nm².", "collisions_per_site_and_s_at_10_Pa": [6500.0, 5900.0, 5500.0], "log10_chance_per_collision": {"rev-vdW-DF2": [0.0, 0.0, 0.0], "r²SCAN+rVV10": [0.0, 0.0, 0.0], "optB88-vdW": [0.0, 0.0, 0.0], "RPBE": [0.0, 0.0, 0.0], "range": [0.0, 0.0, 0.0], "range_without_RPBE": [0.0, 0.0, 0.0]}}}, "in_rev-vdW-DF2": {"apart": {"NiCp(NO)*": "Ni to 3 Ni and 2 Si; C to 1 Ni (×4); N to 1 Ni", "Ni(Cp)*": "Ni to 4 Ni and 2 Si; C to 1 Ni (×3)", "NO*": "N to 1 Ni"}, "along_the_path": {"before": {"eV_against_the_top_on_the_structures_mesh": -0.61, "parting_Ni1–N12_Å": 1.84, "bonded": "Ni to 3 Ni and 2 Si; C to 1 Ni (×4); N to 1 Ni"}, "top": {"eV_against_the_top_on_the_structures_mesh": 0.0, "parting_Ni1–N12_Å": 3.31, "bonded": "Ni to 3 Ni and 2 Si; C to 1 Ni (×4); N to 1 Ni"}, "after": {"eV_against_the_top_on_the_structures_mesh": -0.35, "parting_Ni1–N12_Å": 3.75, "bonded": "Ni to 2 Ni and 2 Si; C to 1 Ni (×4); N to 2 Ni"}}, "at_the_top": {"bonds_to_the_slab_Å": {"Ni1–Si(s)": [2.25, 2.27], "Ni1–Ni(s)": [2.48, 2.54, 2.74], "C2–Ni(s)": [2.16], "C4–Ni(s)": [2.14], "C8–Ni(s)": [2.14], "C10–Ni(s)": [2.17], "N12–Ni(s)": [1.7]}, "own_bonds_Å": {"C2–C4": 1.42, "Ni1–C6": 2.0, "C4–C6": 1.47, "C6–C8": 1.46, "C2–C10": 1.48, "C8–C10": 1.42, "N12–O13": 1.18}, "bader_charge_e": -0.68, "bader_charges_e": {"Ni1": 0.01, "C2": -0.12, "C4": -0.12, "C6": -0.14, "C8": -0.12, "C10": -0.12, "N12": 0.01, "O13": -0.38}, "work_function_eV": {"clean": 4.95, "with_it": 4.39}, "d_band_centre_of_the_bonded_atoms_when_clean_eV": -1.58, "largest_move_of_a_slab_atom_Å": 0.68, "wavenumbers_cm-1": "115i 31 63 95 119 122 127 188 196 224 230 315 355 428 572 576 692 715 720 769 770 838 840 930 956 986 1026 1047 1219 1271 1298 1350 1383 1690 2993 3085 3094 3102 3108", "structure_Å": "Ni1 0.00 0.00 0.48; C2 2.78 1.81 1.89; H3 3.82 2.05 2.10; C4 2.17 0.55 2.11; H5 2.68 -0.35 2.47; C6 0.72 0.74 2.19; H7 0.10 0.10 2.84; C8 0.48 2.18 2.11; H9 -0.44 2.66 2.45; C10 1.71 2.84 1.88; H11 1.91 3.89 2.09; N12 -0.46 -3.08 1.59; O13 -0.85 -3.13 2.70; Ni(s) -0.66 -0.91 -1.80; Ni(s) 1.03 1.05 -1.52; Si(s) 1.56 -1.15 -0.70; Si(s) -1.20 1.46 -0.74; Ni(s) -0.05 -2.69 -0.02; Ni(s) 2.95 0.59 0.11; Ni(s) 0.48 2.93 0.10"}}, "notes_on_the_results": {"doubts": ["NiCp(NO)* has a ring that lies on the slab, and holds its Ni by only one carbon, so it's well on the way to splitting."]}, "run_times": ["a search for a fragment's poses with the learned potential PET-MAD (85 atoms): 647 s on 16 vCPUs (AMD EPYC).", "a search for a step's saddles with the learned potential PET-MAD (85 atoms): 1,114 s on 16 vCPUs (AMD EPYC).", "rev-vdW-DF2 search for a saddle and its ends in our DFT code, with the learned potential PET-MAD choosing the steps, 2 runs (85 atoms): 519 to 635 s each on 16 vCPUs (AMD EPYC).", "rev-vdW-DF2 relaxation of a slab in our DFT code (72 atoms): 23 s on 16 vCPUs (AMD EPYC).", "rev-vdW-DF2 single point on a slab in our DFT code, with a search for lower electronic states, 3 runs (72 to 85 atoms): 21 to 203 s each on 16 vCPUs (AMD EPYC).", "r²SCAN+rVV10 single point on a slab in our DFT code, with a search for lower electronic states, 2 runs (72 to 85 atoms): 89 to 293 s each on 16 vCPUs (AMD EPYC, Intel Xeon).", "optB88-vdW single point on a slab in our DFT code, with a search for lower electronic states, 2 runs (72 to 85 atoms): 32 to 60 s each on 16 vCPUs (AMD EPYC, Intel Xeon).", "RPBE single point on a slab in our DFT code, with a search for lower electronic states, 2 runs (72 to 85 atoms): 26 to 31 s each on 16 vCPUs (AMD EPYC).", "searches for saddles and their ends with a learned potential, and not DFT (85 atoms): 35 s on one shared H100.", "rev-vdW-DF2 force constants of an adsorbate by finite differences in our DFT code, 3 runs (85 atoms): 282 to 527 s each on 16 vCPUs (AMD EPYC, Intel Xeon)."]}